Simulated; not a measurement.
{"material": "amorphous SiO₂/largely crystalline HfO₂ with an oxide layer of 75% Mo and 25% Ti", "family": "dipole layers between amorphous silica and largely crystalline hafnia", "design": {"dopant": "Mo", "codopant": "Ti", "share": 25}, "added_cations_1e14_per_cm2": {"Mo": 5.44, "Ti": 1.81}, "method": "Learned potentials made this structure. NEP89 quenched the two films, and PET-MAD relaxed them, and then, with every mass set to 25 u, melted the middle of the stack at 5000 K, held it at 3200 K for 4.5 ps, cooled it to 1400 K in 9 ps and then to 100 K, and relaxed it. r²SCAN at 500 eV (PAW, Γ point, dipole correction) then relaxed it for up to 12 steps, towards 0.12 eV/Å. Atoms tagged 0 stayed where the potentials put them, and those tagged 2 moved as one body. The undoped stacks' and crystalline oxides' values were calculated beforehand in the DFT code, with the same PAW files. A threshold shift is the vacuum step of a blank, which is the same stack with a layer of HfO₂, less this stack's.", "check_against_measurements": "This method missed its check: for six elements, differences between mean shifts were 0.32 V off, where 0.25 was allowed and predicting no change gives 0.44. That supports a large change's direction, and not its size. The other quantities are unchecked. No measured shift was compared for Mo. Measured with Ti alone, in other stacks: about +0.25 V for 1 nm of its oxide (Maeng et al., Applied Physics Letters 96, 082905, 2010).", "limits": "There is no silicon channel, gate metal or fixed charge, and the layer was put at the interface by hand. The potentials have no explicit long-range electrostatics. PET-MAD's energies favour large dipoles more than r²SCAN's do, so it probably exaggerates differences between layers. The slab's free faces can set its gap. The melt's height is fixed by an assumed volume for each oxide, which the added thickness mostly repeats.", "note": "This is one small glass. Its step scatters from glass to glass by 0.6 to 1.2 V, depending on the layer, so only the mean of many is a prediction. A state's shares are as the DFT code divides it among the atoms, and another division would give other shares.", "zero_of_the_shifts": "The blank only adds HfO₂ to HfO₂, which should shift nothing, yet its vacuum step lies 0.26 ± 0.05 V from that of the stack with no layer, for an unknown cause. So the zero of these shifts is unsure by about that much, and those from the blank were mostly more negative than the measured ones.", "threshold_shift_of_all_cells_V": {"mean": -0.298, "standard_error": 0.073, "cells": 119, "mean_from_the_stack_with_no_layer": -0.015}, "r2SCAN": {"vacuum_step_hafnia_less_silica_eV": -2.85, "slab_gap_eV": 2.115, "highest_filled_state_shares": {"Si": 0.03, "O": 0.95, "Hf": 0.0, "Mo": 0.0, "Ti": 0.01}, "lowest_empty_state_shares": {"Si": 0.0, "O": 0.35, "Hf": 0.04, "Mo": 0.53, "Ti": 0.08}, "threshold_shift_V": 0.933, "largest_force_left_eV_per_angstrom": 0.107, "dopants": {"Mo": {"effective_coordination_number": 3.89, "oxygen_bond_angstrom": 1.786, "share_of_its_oxygens_on_Si": 0.16, "share_of_its_oxygens_on_Hf": 0.44}, "Ti": {"effective_coordination_number": 4.96, "oxygen_bond_angstrom": 1.92, "share_of_its_oxygens_on_Si": 0.27, "share_of_its_oxygens_on_Hf": 0.45}}, "Si_O_Si_bridges": 44, "oxygens_on_one_Si": 8, "O_O_bonds": 0}, "structure_from_the_learned_potentials": {"cell_angstrom": [10.5, 10.5, 30.0], "elements": "Si Si O O Si O Si O O O O O Si O O O Si O O O O Si O O Si O O O O O Si O O O O O O Si O O Si O O O Si O O O O O O Si O Si O O O Si O Si Si O Si Si Si Si Si O Si O Si O O O O Hf O Hf O O Hf O O Hf Hf Hf O Hf Hf O Hf O O O O O O O O Hf Hf O O O Hf Hf O Hf O O O O O Hf O O Hf Hf O O O Hf O O O O O Hf O O O Hf Hf O O O O Hf Hf Hf O O O O Mo O Ti O O O Mo O O Ti O O O O Mo O O Mo O O O Mo O O O O Mo O O O", "tags": "111011001010100101001111001110011000111011100111001000000111101000000110222122221111121121111222212122212212221121122211112111211122212211212121111111111111111111111111111111", "positions_angstrom": [[0.506, 10.475, 10.388], [0.061, 4.179, 11.544], [7.766, 10.003, 11.708], [8.092, 8.083, 7.599], [0.081, 2.408, 8.866], [7.538, 6.462, 11.212], [3.524, 4.917, 7.624], [3.116, 3.634, 6.68], [1.553, 9.607, 9.485], [4.098, 6.416, 5.133], [3.195, 1.488, 12.846], [0.769, 2.7, 5.704], [2.096, 2.12, 11.841], [2.774, 8.664, 6.103], [2.64, 6.227, 7.266], [7.336, 1.278, 9.725], [5.498, 5.743, 5.765], [10.43, 3.392, 10.127], [1.29, 6.825, 5.177], [4.812, 10.078, 5.697], [3.691, 7.891, 9.62], [4.108, 3.129, 9.855], [9.518, 7.582, 9.85], [3.575, 10.076, 10.975], [6.309, 0.128, 5.891], [5.06, 5.32, 7.272], [3.651, 4.722, 13.303], [5.709, 6.12, 9.5], [3.449, 4.44, 9.142], [6.863, 2.955, 7.334], [2.055, 2.389, 6.66], [5.091, 2.239, 8.938], [9.122, 7.686, 12.692], [10.346, 6.828, 7.518], [1.585, 2.335, 8.218], [8.13, 5.674, 8.612], [0.996, 1.015, 11.512], [7.073, 0.94, 11.305], [9.041, 9.562, 15.912], [6.619, 6.899, 5.709], [7.653, 3.752, 12.025], [10.387, 9.362, 11.337], [6.448, 4.507, 12.889], [3.594, 10.123, 8.132], [2.75, 7.057, 5.872], [7.344, 4.066, 10.441], [4.844, 3.711, 11.157], [4.579, 6.343, 11.751], [6.418, 1.572, 5.132], [9.166, 7.465, 5.277], [7.711, 2.151, 12.143], [3.431, 10.082, 6.526], [10.021, 4.987, 5.766], [7.791, 7.989, 5.992], [2.642, 0.963, 6.162], [6.151, 4.342, 5.158], [6.517, 0.387, 7.476], [4.941, 7.224, 10.401], [10.17, 0.892, 9.316], [3.152, 9.444, 9.553], [4.162, 0.262, 12.333], [9.66, 3.036, 7.687], [7.175, 5.569, 9.898], [9.029, 7.041, 8.438], [10.364, 6.546, 5.907], [6.956, 3.012, 5.701], [6.589, 1.735, 8.362], [8.534, 3.008, 5.305], [9.867, 3.431, 6.112], [1.296, 3.442, 12.343], [4.938, 4.807, 12.313], [7.341, 9.453, 5.438], [6.012, 7.388, 24.862], [8.404, 9.137, 22.855], [3.204, 0.387, 24.81], [0.435, 5.583, 20.278], [5.683, 2.138, 23.051], [9.821, 0.384, 23.34], [6.011, 0.388, 24.862], [3.154, 9.138, 22.853], [0.077, 2.325, 20.185], [4.322, 0.334, 21.211], [1.349, 6.052, 14.464], [5.252, 1.218, 17.878], [3.532, 2.18, 20.555], [7.155, 9.137, 24.44], [3.492, 4.644, 16.492], [7.555, 1.777, 20.972], [4.57, 7.388, 23.336], [6.347, 5.295, 19.101], [1.999, 9.569, 20.936], [4.46, 3.888, 21.228], [8.372, 4.022, 17.355], [5.683, 5.637, 23.05], [3.154, 2.139, 22.853], [0.762, 0.384, 24.866], [3.154, 5.641, 22.853], [9.499, 0.629, 21.213], [8.452, 3.888, 24.814], [7.706, 5.875, 20.736], [1.907, 5.635, 24.44], [6.011, 3.889, 24.864], [0.432, 9.136, 23.052], [0.858, 6.026, 18.303], [7.157, 5.637, 24.441], [1.907, 2.135, 24.44], [8.684, 2.262, 19.432], [7.156, 2.136, 24.441], [0.762, 3.886, 24.868], [3.202, 3.887, 24.808], [6.043, 2.113, 19.607], [5.748, 3.403, 17.467], [8.404, 2.138, 22.856], [2.417, 7.623, 18.227], [6.619, 8.735, 15.876], [3.204, 7.388, 24.812], [9.819, 7.385, 23.341], [4.571, 3.888, 23.336], [3.542, 1.861, 18.65], [10.072, 3.879, 21.274], [7.311, 3.872, 20.896], [3.532, 5.651, 20.706], [0.432, 5.635, 23.054], [7.07, 10.324, 20.83], [0.769, 8.583, 17.33], [7.082, 7.814, 20.523], [0.431, 2.136, 23.055], [4.701, 8.823, 15.284], [8.702, 8.757, 18.573], [1.914, 6.932, 20.573], [0.763, 7.385, 24.865], [1.908, 9.134, 24.439], [9.82, 3.885, 23.341], [3.164, 9.0, 19.505], [8.453, 7.388, 24.815], [8.453, 0.386, 24.813], [2.034, 4.18, 20.415], [5.434, 9.147, 20.384], [4.571, 0.389, 23.337], [8.816, 9.087, 20.636], [5.682, 9.138, 23.05], [5.486, 9.909, 18.627], [8.404, 5.639, 22.855], [3.462, 8.328, 16.774], [4.871, 5.096, 17.356], [2.87, 2.303, 10.434], [7.144, 3.66, 18.847], [9.563, 7.167, 21.24], [5.545, 0.882, 11.778], [5.252, 0.312, 16.008], [10.035, 4.706, 17.394], [9.294, 6.627, 16.679], [5.695, 6.16, 16.334], [10.49, 7.547, 11.449], [0.323, 9.191, 20.142], [4.569, 7.364, 21.244], [0.167, 4.275, 15.92], [5.979, 8.406, 10.783], [7.223, 10.493, 15.852], [7.368, 1.106, 17.237], [1.724, 1.102, 20.642], [2.624, 6.358, 13.418], [9.051, 5.48, 19.386], [6.5, 8.047, 13.421], [3.799, 7.251, 14.364], [7.454, 8.189, 12.041], [0.294, 3.426, 18.516], [7.456, 0.731, 14.366], [9.163, 4.19, 12.397], [1.887, 7.496, 12.232], [9.55, 8.318, 17.084], [4.314, 9.781, 13.588], [0.409, 5.712, 11.29], [3.808, 6.117, 18.701]]}, "structure_after_r2SCAN": {"cell_angstrom": [10.5, 10.5, 30.0], "elements": "Si Si O O Si O Si O O O O O Si O O O Si O O O O Si O O Si O O O O O Si O O O O O O Si O O Si O O O Si O O O O O O Si O Si O O O Si O Si Si O Si Si Si Si Si O Si O Si O O O O Hf O Hf O O Hf O O Hf Hf Hf O Hf Hf O Hf O O O O O O O O Hf Hf O O O Hf Hf O Hf O O O O O Hf O O Hf Hf O O O Hf O O O O O Hf O O O Hf Hf O O O O Hf Hf Hf O O O O Mo O Ti O O O Mo O O Ti O O O O Mo O O Mo O O O Mo O O O O Mo O O O", "tags": "111011001010100101001111001110011000111011100111001000000111101000000110222122221111121121111222212122212212221121122211112111211122212211212121111111111111111111111111111111", "positions_angstrom": [[0.523, 10.527, 10.44], [0.117, 4.228, 11.561], [7.76, 10.021, 11.76], [8.092, 8.083, 7.599], [0.097, 2.458, 8.878], [7.539, 6.49, 11.211], [3.524, 4.917, 7.624], [3.116, 3.634, 6.68], [1.588, 9.658, 9.568], [4.098, 6.416, 5.133], [3.261, 1.528, 12.861], [0.769, 2.7, 5.704], [2.132, 2.134, 11.87], [2.774, 8.664, 6.103], [2.64, 6.227, 7.266], [7.396, 1.277, 9.691], [5.498, 5.743, 5.765], [10.488, 3.484, 10.118], [1.29, 6.825, 5.177], [4.812, 10.078, 5.697], [3.708, 7.932, 9.646], [4.11, 3.148, 9.881], [9.548, 7.539, 9.865], [3.646, 10.096, 11.021], [6.309, 0.128, 5.891], [5.06, 5.32, 7.272], [3.708, 4.889, 13.415], [5.713, 6.168, 9.495], [3.454, 4.444, 9.145], [6.863, 2.955, 7.334], [2.055, 2.389, 6.66], [5.118, 2.26, 8.987], [9.148, 7.708, 12.671], [10.346, 6.828, 7.518], [1.585, 2.335, 8.218], [8.13, 5.674, 8.612], [1.037, 1.008, 11.603], [7.138, 0.973, 11.271], [9.588, 9.98, 15.996], [6.619, 6.899, 5.709], [7.681, 3.786, 12.012], [10.332, 9.407, 11.33], [6.468, 4.519, 12.895], [3.594, 10.123, 8.132], [2.75, 7.057, 5.872], [7.311, 4.095, 10.446], [4.775, 3.764, 11.213], [4.601, 6.39, 11.763], [6.418, 1.572, 5.132], [9.166, 7.465, 5.277], [7.784, 2.185, 12.102], [3.431, 10.082, 6.526], [10.021, 4.987, 5.766], [7.791, 7.989, 5.992], [2.642, 0.963, 6.162], [6.151, 4.342, 5.158], [6.517, 0.387, 7.476], [4.961, 7.266, 10.41], [10.192, 0.961, 9.392], [3.186, 9.488, 9.585], [4.273, 0.35, 12.327], [9.66, 3.036, 7.687], [7.168, 5.594, 9.89], [9.029, 7.041, 8.438], [10.364, 6.546, 5.907], [6.956, 3.012, 5.701], [6.589, 1.735, 8.362], [8.534, 3.008, 5.305], [9.867, 3.431, 6.112], [1.327, 3.456, 12.366], [4.946, 4.858, 12.355], [7.341, 9.453, 5.438], [6.648, 7.842, 24.931], [9.041, 9.59, 22.923], [3.841, 0.841, 24.878], [1.115, 5.904, 20.215], [6.32, 2.591, 23.12], [10.458, 0.838, 23.409], [6.648, 0.842, 24.931], [3.791, 9.592, 22.921], [0.695, 2.768, 20.206], [4.927, 0.786, 21.284], [1.495, 6.384, 14.529], [5.861, 1.612, 17.875], [4.143, 2.686, 20.59], [7.792, 9.59, 24.508], [3.978, 5.02, 16.547], [8.198, 2.233, 21.007], [5.206, 7.841, 23.404], [6.968, 5.786, 19.158], [2.664, 10.078, 21.01], [5.146, 4.35, 21.305], [8.957, 4.474, 17.447], [6.32, 6.09, 23.119], [3.79, 2.592, 22.922], [1.399, 0.838, 24.934], [3.79, 6.094, 22.922], [10.134, 1.087, 21.28], [9.089, 4.342, 24.883], [8.371, 6.357, 20.79], [2.544, 6.088, 24.509], [6.648, 4.342, 24.932], [1.069, 9.59, 23.121], [1.499, 6.532, 18.282], [7.793, 6.09, 24.509], [2.544, 2.589, 24.509], [9.322, 2.682, 19.461], [7.793, 2.59, 24.509], [1.398, 4.339, 24.937], [3.839, 4.341, 24.877], [6.682, 2.558, 19.628], [6.294, 3.902, 17.51], [9.04, 2.592, 22.924], [2.994, 8.078, 18.292], [7.171, 9.062, 15.754], [3.84, 7.842, 24.88], [10.456, 7.839, 23.409], [5.207, 4.342, 23.405], [4.187, 2.305, 18.706], [10.717, 4.3, 21.336], [7.962, 4.334, 20.909], [4.204, 6.096, 20.764], [1.068, 6.089, 23.122], [7.697, 10.784, 20.895], [1.383, 9.12, 17.379], [7.712, 8.278, 20.572], [1.068, 2.589, 23.124], [5.215, 8.906, 15.18], [9.342, 9.228, 18.647], [2.545, 7.26, 20.597], [1.4, 7.839, 24.934], [2.545, 9.588, 24.508], [10.456, 4.339, 23.41], [3.792, 9.414, 19.6], [9.09, 7.841, 24.884], [9.09, 0.84, 24.882], [2.753, 4.518, 20.469], [6.069, 9.605, 20.45], [5.208, 0.842, 23.406], [9.47, 9.536, 20.702], [6.319, 9.592, 23.118], [6.104, 10.348, 18.692], [9.04, 6.093, 22.924], [4.062, 8.621, 16.807], [5.362, 5.542, 17.339], [2.875, 2.296, 10.441], [7.688, 4.14, 18.909], [10.174, 7.64, 21.321], [5.595, 1.006, 11.686], [5.738, 0.61, 16.038], [10.567, 5.246, 17.399], [9.921, 7.071, 16.719], [6.068, 6.662, 16.26], [10.55, 7.598, 11.44], [0.993, 9.64, 20.233], [5.209, 7.801, 21.315], [0.735, 4.56, 16.049], [5.996, 8.441, 10.828], [7.639, 10.835, 15.822], [7.876, 1.491, 17.197], [2.349, 1.576, 20.675], [2.759, 6.587, 13.446], [9.692, 6.014, 19.427], [6.545, 8.002, 13.489], [3.949, 7.516, 14.355], [7.474, 8.193, 12.066], [0.879, 4.114, 18.716], [7.99, 1.016, 14.338], [9.191, 4.245, 12.37], [1.984, 7.647, 12.214], [10.172, 8.799, 17.144], [4.63, 9.985, 13.637], [0.513, 5.765, 11.393], [4.412, 6.526, 18.742]]}, "run_times": ["melt and quench of 2 cells with the learned potential PET-MAD, 64 runs (174 atoms): 2,381 to 6,620 s each on 4 vCPUs (AMD EPYC, Intel Xeon).", "r²SCAN relaxation, 127 runs (174 atoms): 99 to 1,526 s each on 16 vCPUs (AMD EPYC, Intel Xeon).", "HSE06 single point, 4 runs (174 atoms): 614 to 946 s each on 16 vCPUs (AMD EPYC, Intel Xeon)."]}